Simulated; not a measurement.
{"formula": "GaAlAs2", "space_group": "P-4m2", "property": "Seebeck coefficient against doping and temperature", "of": {"carriers": "electrons"}, "method": {"name": "Boltzmann equation at a constant relaxation time, on HSE06's bands with spin–orbit coupling, as our own script fitted them to its levels and r²SCAN's", "program": "The DFT code and BoltzTraP2 26.3.1"}, "notes": ["BoltzTraP2 interpolated the bands from 364 k-points that symmetry leaves distinct, and misses further points near the edges by about 1 meV.", "Each mass is that of one parabolic band with as many electrons and the same conductivity or Seebeck coefficient.", "The values without an axis are for grains of all orientations side by side.", "While one sign of carrier conducts, the coefficient depends on how the relaxation time changes with energy, and not on its length. The second set of values has scattering in proportion to the density of states, which in doped crystals missed measurements by more, nearly always falling short, and sometimes had the wrong sign.", "Doping only moves the Fermi level in the static crystal's bands, which is crude at 10²¹ per cm³. Phonon drag and polarons are left out, and whether the crystal can be so doped or so heated isn't calculated.", "The remaining notes are on the crystal's structure and ground state.", "The gap in r²SCAN is typically 20 to 30% too narrow, by our tests."], "caution": "Some of these results are doubtful; see the notes after them.", "values": {"net_doping_per_cm3": [1e+18, 1e+19, 1e+20, 1e+21], "seebeck_coefficient_microvolt_per_K": {"300 K": [-342, -166, -69, -38], "600 K": [-468, -280, -145, -73], "900 K": [-567, -374, -212, -105]}, "seebeck_coefficient_with_scattering_by_density_of_states_microvolt_per_K": {"300 K": [-277, -104, 0, -17], "600 K": [-372, -182, -35, -29], "900 K": [-442, -247, -81, -38]}, "seebeck_coefficient_by_axis_microvolt_per_K": {"a": {"300 K": [-346, -170, -70, -37], "600 K": [-473, -284, -145, -72], "900 K": [-569, -375, -211, -104]}, "c": {"300 K": [-334, -156, -67, -39], "600 K": [-457, -270, -145, -76], "900 K": [-563, -370, -214, -108]}}, "conductivity_over_relaxation_time_1e18_per_ohm_m_s": {"300 K": [0.17, 1.6, 13, 83], "600 K": [0.14, 1.4, 12, 82], "900 K": [0.12, 1.2, 11, 81]}, "conductivity_over_relaxation_time_by_axis_1e18_per_ohm_m_s": {"a": {"300 K": [0.17, 1.6, 14, 88], "600 K": [0.15, 1.5, 13, 87], "900 K": [0.13, 1.3, 11, 85]}, "c": {"300 K": [0.16, 1.5, 11, 74], "600 K": [0.13, 1.3, 9.9, 74], "900 K": [0.11, 1.0, 9.2, 73]}}, "undoped_seebeck_coefficient_microvolt_per_K": {"900 K": -454}, "undoped_seebeck_coefficient_with_scattering_by_density_of_states_microvolt_per_K": {"900 K": -806}, "undoped_seebeck_coefficient_by_axis_microvolt_per_K": {"a": {"900 K": -482}, "c": {"900 K": -392}}, "undoped_conductivity_over_relaxation_time_1e18_per_ohm_m_s": {"900 K": 0.00015}, "undoped_conductivity_over_relaxation_time_by_axis_1e18_per_ohm_m_s": {"a": {"900 K": 0.00015}, "c": {"900 K": 0.00013}}, "undoped_carriers_of_each_sign_per_cm3": {"900 K": 850000000000000.0}, "fermi_level_above_the_conduction_band_bottom_eV": {"300 K": [-0.03, 0.04, 0.2, 0.45], "600 K": [-0.14, -0.01, 0.16, 0.44], "900 K": [-0.28, -0.1, 0.11, 0.42]}, "conductivity_mass_in_electron_masses": {"300 K": [0.17, 0.18, 0.21, 0.34], "600 K": [0.19, 0.2, 0.24, 0.34], "900 K": [0.23, 0.24, 0.26, 0.35]}, "seebeck_mass_in_electron_masses": {"300 K": [0.31, 0.33, 0.51, 1.3], "600 K": [0.41, 0.43, 0.63, 1.3], "900 K": [0.59, 0.61, 0.76, 1.3]}, "highest_power_factor_over_relaxation_time_1e10_W_per_m_K2_s": {"300 K": 12, "600 K": 44, "900 K": 90}, "doping_at_that_power_factor_per_cm3": {"300 K": 7e+20, "600 K": 1e+21, "900 K": 1e+21}, "seebeck_coefficient_at_that_power_factor_microvolt_per_K": {"300 K": -45, "600 K": -73, "900 K": -105}, "with_a_coefficient_of_at_least_100_microvolt_per_K": {"highest_power_factor_over_relaxation_time_1e10_W_per_m_K2_s": {"300 K": 5.2, "600 K": 40}, "doping_at_that_power_factor_per_cm3": {"300 K": 3e+19, "600 K": 4e+20}, "seebeck_coefficient_at_that_power_factor_microvolt_per_K": {"300 K": -101, "600 K": -100}}, "gap_of_these_bands_eV": 1.73}, "structure": {"cell": {"a": 4.013, "c": 5.668}, "sites": [["Ga", "1a", 0, 0, 0], ["Al", "1c", 0.5, 0.5, 0.5], ["As", "2g", 0, 0.5, 0.2507]], "relaxed_in": "r²SCAN", "starting_structure": "an ordered model of a disordered alloy, made by putting other elements into a structure from the Materials Project or the Crystallography Open Database and relaxing it with the learned potential PET-OMat"}, "ground_state": {"method": "r²SCAN", "program": "dft", "energy_above_hull_meV_per_atom": 4, "magnetic_order": "none"}, "notes_on_the_results": {"notes": ["The bands are r²SCAN's, corrected by a fit to HSE06's own levels at 64 k-points. Near the edges the fit misses a point that is left out of it by about 5 meV, on average.", "The bands have a gap of 1.73 eV, against a gap of 1.37 eV in r²SCAN with spin–orbit coupling.", "Within 0.3 eV of their bottom, the conduction bands have minima at R (2 valleys), at Γ (one valley, 0.07 eV higher), at M (one valley, 0.22 eV higher), at a point near k = (0.46, 0.46, 0) (4 valleys, 0.23 eV higher) and further off at other points. Here k is in the reciprocal axes of the conventional cell. Valleys with a barrier of under 15 meV between them count as one.", "The undoped values hang on the gap, and the coefficient above all on the assumption that electrons and holes have the same relaxation time. At 900 K they hold only for a perfect crystal, since a real one's defects can outnumber so few carriers. At 900 K the coefficient can be tens of μV/K off, since the sums count no state over 18 kT from the Fermi level. At 300 and 600 K the gap is too wide for the sums to give them.", "The highest power factor is sought among the dopings of 10¹⁷ to 10²¹ per cm³ that give the coefficient the carriers' own sign, and leave the Fermi level within 0.5 eV of the gap. At 600 and 900 K it is still rising at one of those limits. At 300 and 600 K its coefficient is under 100 μV/K in size, so the carriers' own conduction of heat would leave a poor thermoelectric."], "on_the_method": {"known_error": "In our only tests with gaps over 1 eV in r²SCAN, on three oxides and TiCoSb, whose gaps reach 2.2 eV, it fell short of all 14 measured coefficients, typically by a third."}}, "run_times": {"this_property": ["r²SCAN+SOC single point with band energies, 6 runs (4 atoms, 96 k-points): from 9 s (bands at 10 k-points) to 18 s (bands at 60 k-points) on 4 vCPUs, summing to 76 s.", "r²SCAN+SOC single point with band energies, 2 runs (4 atoms, 96 k-points): 7 s (bands at 137 k-points) and 15 s (bands at 148 k-points) on 16 vCPUs (AMD EPYC).", "Gaussian-process model of a hybrid's correction to the bands, 3 runs: 1 to 2 s each on 4 vCPUs (AMD EPYC), summing to 5 s.", "HSE06+SOC single point with band energies, 2 runs (4 atoms, 72 k-points, light settings): 45 s (bands at 20 k-points) and 61 s (bands at 28 k-points) on 16 vCPUs (AMD EPYC).", "BoltzTraP2, band interpolation and Boltzmann transport (4 atoms, 12 bands, 364 irreducible k-points): 19 s on 4 vCPUs (AMD EPYC).", "BoltzTraP2, band interpolation and search for valleys (4 atoms, 12 bands, 364 irreducible k-points): 22 s on 4 vCPUs (AMD EPYC).", "Together these used 42 vCPU-minutes."]}}